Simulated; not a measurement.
{"formula": "La2Au4Ga3Si", "space_group": "P-4m2", "property": "Bader charges", "method": {"name": "r²SCAN, with Bader's analysis of the density", "program": "our DFT code", "known_error": "In our tests on over 100 crystals, our DFT code's and VASP's mean charges of an element differed by 0.01 e in the median, and by about 0.3 e at most, in perchlorates, where our DFT code's match a calculation with all the electrons."}, "notes": ["Sites are numbered by element in the order of the structure's list, and are given only where an element's atoms differ by 0.05 e or more.", "A Bader charge is not an oxidation state: in a salt it's usually smaller, and in an alloy it also counts how the atoms share the space.", "Our own script averages the atoms' charges, and gives any maximum of the density on a bond between two like atoms of a non-metal or metalloid to those atoms.", "Electrons between the atoms, as in an electride, count as an atom's unless the density has a maximum there.", "The values leave out spin–orbit coupling."], "values": {"mean_charges_e": {"La": 1.64, "Au": -1.14, "Ga": 0.33, "Si": 0.3}, "charges_of_unlike_sites_e": {"Au1": -0.94, "Au2": -0.93, "Au3": -1.34, "Ga1": 0.37, "Ga2": 0.31}, "mean_basin_volumes_Å3": {"La": 22.3, "Au": 24.7, "Ga": 15.4, "Si": 16.2}}, "structure": {"cell": {"a": 4.469, "c": 10.3}, "sites": [["La", "2g", 0, 0.5, 0.2537], ["Au", "1a", 0, 0, 0], ["Au", "1b", 0.5, 0.5, 0], ["Au", "2g", 0, 0.5, 0.6211], ["Ga", "1c", 0.5, 0.5, 0.5], ["Ga", "2g", 0, 0.5, 0.8681], ["Si", "1d", 0, 0, 0.5]], "relaxed_in": "r²SCAN", "starting_structure": "a calculated one from the Alexandria database"}, "ground_state": {"method": "r²SCAN", "program": "our DFT code", "energy_above_hull_meV_per_atom": 20, "magnetic_order": "none"}, "run_times": {"this_property": ["Our DFT code, r²SCAN single point with Bader charges (10 atoms, 432 k-points): 43 s on 4 vCPUs (AMD EPYC)."]}}